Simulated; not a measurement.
{"formula": "Sc6ZnIn5", "space_group": "Cmmm", "property": "altermagnetism and spin splitting", "method": {"name": "r²SCAN", "program": "dft", "known_error": "Its classing of a given order agreed with a second analysis for all 137 antiferromagnets in our tests, so it is as sure as the calculated order and structure."}, "notes": ["The remaining notes are on the crystal's structure and ground state.", "r²SCAN can give a metal moments that are too large, or that the real one lacks, and can choose the wrong order."], "values": {"is_altermagnet": false, "largest_spin_moment_within_a_sphere_μB": 0.32}, "structure": {"cell": {"a": 4.519, "b": 13.579, "c": 8.47}, "sites": [["Sc", "4k", 0, 0, 0.2421], ["Sc", "8n", 0, 0.3353, 0.2451], ["Zn", "2b", 0.5, 0, 0], ["In", "2c", 0.5, 0, 0.5], ["In", "4i", 0, 0.1638, 0], ["In", "4j", 0, 0.1668, 0.5]], "relaxed_in": "r²SCAN", "starting_structure": "a calculated one from the Alexandria database"}, "ground_state": {"method": "r²SCAN", "program": "dft", "energy_above_hull_meV_per_atom": 18, "magnetic_order": "antiferromagnetic"}, "notes_on_the_results": {"notes": ["In the calculated order, spins are parallel out to 3.24 Å, and opposed in all of the Sc1–Sc1 pairs at 4.10 Å and in all of the Sc2–Sc2 pairs at 4.15 Å. An element's sites are numbered as they come in the structure. The real crystal's pattern can be another.", "It isn't an altermagnet, since an inversion takes one spin's atoms to the other's, which makes the two spins' bands the same at every k-point. None of the orders that were searched is one."]}}